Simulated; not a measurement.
{"formula": "UB4", "space_group": "P4/mbm", "property": "a structure, formation energy and energy above competing phases from up to four learned potentials", "method": {"name": "a look by learned potentials, starting from the crystal as relaxed in r²SCAN", "program": "UPET 0.3.1; MACE 0.3.16; ASE 3.30", "run_in": "the learned potential PET-OMATPES", "as_run": ["Learned potentials relaxed the crystal again, with its symmetry kept, so the structure and all values here come from their relaxations and not from DFT's. They give no moments and no gap. This is PET-OMATPES's structure."], "in_general": "Up to four learned potentials, and not DFT, relax the crystal, its elements and its likeliest competing phases: PET-MAD 1.6 and PET-OMATPES, which learned r²SCAN, and PET-OMat and MACE-MPA-0, which learned PBE. The first that suits it gives the values. None has dispersion or tells magnetic orders apart. For nine in ten dense, nonmagnetic crystals, volume was within 1% of r²SCAN's, and energy above competing phases within 25 meV per atom. ASE relaxes each structure, and our own scripts compare their energies. A gas is taken as a solid, with a fixed correction to r²SCAN's gas in the potentials that learned that functional."}, "notes": ["potential | learned from | space group | volume (Å³ per atom) | formation energy (eV per atom) | height above the lowest mixture (meV per atom)", "PET-MAD is left out, since it didn't learn U soundly.", "Fixed settings of the potentials' relaxations of a crystal and its competing phases, unless a run says otherwise: BFGS moves the atoms and the cell together, in steps of up to 0.15 Å, until the forces are under 0.003 eV/Å or ten energies in a row lie within 0.04 meV per atom. It stops after 300 steps, or fewer in a cell of over 20 atoms, and has then settled only if its energy moved by under 2 meV per atom in the last fifth of those steps."], "structure": {"cell": {"a": 7.096, "c": 4.013}, "sites": [["U", "4g", 0.1887, 0.6887, 0], ["B", "4e", 0, 0, 0.2004], ["B", "4h", 0.4122, 0.9122, 0.5], ["B", "8j", 0.0377, 0.1774, 0.5]], "relaxed_in": "r²SCAN", "starting_structure": "a measured one from the Crystallography Open Database"}, "values": {"volume_in_a_learned_potential_at_its_own_relaxed_structure_in_Å³_per_atom": 9.99, "formation_energy_in_a_learned_potential_at_its_own_relaxed_structures_in_eV_per_atom": -0.552, "energy_above_competing_phases_in_a_learned_potential_at_its_own_relaxed_structures_in_meV_per_atom": -105}, "notes_on_the_results": {"notes": ["Learned potentials relaxed the crystal again, with its symmetry kept, so the structure and all values here come from their relaxations and not from DFT's. They give no moments and no gap. This is PET-OMATPES's structure.", "Relaxed UB₄: space group P4/mbm, 20 atoms in the primitive cell, 9.99 Å³ per atom, 9.35 g/cm³", "{\"group\": \"P4/mbm\", \"cell\": {\"a\": 7.08, \"c\": 3.987}, \"sites\": [[\"U\", \"4g\", 0.1895, 0.6895, 0], [\"B\", \"4e\", 0, 0, 0.1998], [\"B\", \"4h\", 0.4125, 0.9125, 0.5], [\"B\", \"8j\", 0.0381, 0.1782, 0.5]]}", "Neighbours: U has 18 B at 2.70 to 2.99 Å and 5 U (4 at 3.64 and 1 at 3.79 Å). B1 has 5 B (1 at 1.59 and 4 at 1.76 Å) and 4 U at 2.70 Å. B2 has 3 B (2 at 1.70 and 1 at 1.75 Å) and 6 U (4 at 2.89 and 2 at 2.99 Å). B3 has 5 B (1 at 1.70, 2 at 1.76 and 2 at 1.82 Å) and 4 U (2 at 2.73 and 2 at 2.77 Å).", "PET-OMATPES | r²SCAN | P4/mbm | 9.99 | −0.552 | −105", "PET-OMat | PBE | P4/mbm | 9.75 | −0.500 | −86", "MACE-MPA-0 | PBE | P4/mbm | 9.86 | −0.522 | −87", "Each potential's energies are on its own scale. It relaxed the elements too, and the listed phases that were likeliest to compete: 3 compounds of other formulas. In PET-OMATPES the energy above these competing phases is −105 meV per atom, which is the height above the mixture.", "In PET-OMATPES, the lowest mixture is 70% UB₆ (structure by analogy, space group Pm-3m) and 30% UB₂ (from the Materials Project, space group P6/mmm), by atoms. In PET-OMat and MACE-MPA-0, it is 52% UB₁₂ (from the Materials Project, space group Fm-3m) and 48% UB₂ (from the Materials Project, space group P6/mmm), by atoms.", "Relaxing the crystal took 11 steps in PET-OMATPES (from PET-OMat's result), 10 steps in PET-OMat and 13 steps in MACE-MPA-0."]}, "run_times": {"this_calculation": ["The learned potentials MACE-MPA-0, PET-OMat and PET-OMATPES, relaxation in each, 7 runs: from 16 s (7 atoms) to 30 s (20 atoms) on 4 vCPUs, summing to 2.8 min.", "The learned potentials MACE-MPA-0, PET-MAD, PET-OMat and PET-OMATPES, relaxation in each (12 atoms): 28 s on 4 vCPUs (AMD EPYC).", "Together these used 13 vCPU-minutes."]}}